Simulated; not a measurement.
{"material": "R-3m As(0001) on Pm-3m NbRh₃(100)", "family": "joints between two conductors", "design": {"substrate": "NbRh3", "film": "As", "fit": 1}, "method": "One abrupt interface between two stoichiometric slabs in vacuum, at 0 K, with the film strained to the substrate. Indices are on the axes of each space group's standard setting. Each crystal was relaxed beforehand in r²SCAN+rVV10 in VASP. The learned potential PET-MAD ranked its faces and endings, and with D3 chose the arrangement, and but for magnetic metals and some other magnets set the film's thinning and inner displacements and each slab's far face, which DFT holds as they are. r²SCAN+rVV10 in our DFT code (PAW, 480 eV, dipole correction) relaxed up to 6 Å on each side of the interface, and the same atoms of each slab alone, for up to three pairs of endings. The values are those of the pair with the highest work of separation less the cost of its two cuts, which is the potential's less what the bare slabs gain in DFT.", "check_against_measurements": {"summary": "The works were compared with published values for 30 pairs. The 6 pairs of solid elements, whose values rest on estimated surface energies, were 0.27 J/m² off (root mean square), but the 24 of a metal on a carbide, nitride or boride, mostly measured as liquid drops and then raised by 28% (the median by which the solid metals' calculated surface energies exceed their liquids' measured surface tensions), were 1.3 J/m² too high on average, and their differences hardly beat predicting none (1.15 against 1.26 J/m²). The work functions of 41 faces, nearly all of elements, were 0.31 eV off, and 0.11 eV too low on average. Works between other compounds, and the distance, are unchecked. About a fifth of the library was added after this comparison: most of its magnets, ordered alloys and semimetals, every crystal of over 24 atoms, and those with Pr, Nd or a noble gas.", "properties": {"work of separation": {"bar": "missed, with an error in a change of 1.18 J/m², against a bar of 0.45 and 1.44 for predicting no change", "least_change_taken_as_resolved": "1.45 J/m²"}, "contact potential": {"bar": "missed, with an error in a change of 0.41 eV, against a bar of 0.30 and 0.82 for predicting no change", "least_change_taken_as_resolved": "0.45 eV"}}}, "warnings": ["Nothing tests how far the two crystals would react in time, or whether this interface could be grown. Other faces, endings or oxygen contents can give very different values."], "caution": "Some of these results are doubtful; see the notes after them.", "substrate": {"formula": "NbRh3", "space_group": "Pm-3m", "lattice_lengths_A": [3.86, 3.86, 3.86], "face": "(100)", "cells_in_the_ending": 1, "outer_planes_before_relaxing": "Rh₂, NbRh at 1.9 Å", "on_the_relaxed_bare_face": "each element's outermost atom lies at a depth of 0.0 Å for Rh and 1.7 Å for Nb", "bare_work_function_eV": 4.66}, "film": {"formula": "As", "space_group": "R-3m", "lattice_lengths_A": [3.765, 3.765, 10.711], "face": "(0001)", "cells_in_the_ending": 1, "outer_planes_before_relaxing": "As, As at 1.3 Å", "note": "The lattice lengths are the unstrained crystal's, and the bare levels the strained film's.", "bare_work_function_eV": 4.54}, "fit": "6 cells of As(0001) on 5 of NbRh₃(100), with [1-210] along [010], in 74.5 Å² and 108 atoms; the film is strained by +2.5% and −1.4% in the plane and −1.0% along its normal", "values": {"work_of_separation_J_per_m2": 2.46, "shortest_distance_across_A": 2.37, "contact_potential_eV": -0.11}, "standard_errors": {}, "definitions": {"work_of_separation_J_per_m2": "The energy to part the interface into two relaxed slabs, with the film still strained.", "shortest_distance_across_A": "The shortest distance between an atom of the substrate and one of the film.", "contact_potential_eV": "The film's work function less the substrate's, on the bare faces that join."}, "search": ["the learned potential PET-MAD, with D3's dispersion, relaxed 32 placings of 2 pairs of endings, and has a work of separation of 2.58 J/m² for this one", "NbRh₃ ends, before relaxing and in one cell of its face, in Rh₂, NbRh at 1.9 Å", "As ends, before relaxing and in one cell of its face, in As, As at 1.3 Å"], "other_endings": ["in the same DFT with NbRh₃ ending in NbRh, Rh₂ at 1.9 Å, which ranks 0.21 J/m² behind: contact potential −0.35 eV and work of separation 2.25 J/m², with a bare work function of 4.89 eV for NbRh₃ and As–Rh nearest across (its joined cell's furthest atom, of As, moved 0.97 Å)"], "bonding": "shortest distance across 2.37 Å (As–Rh, the film's atom first); contacts within 1.17 times their covalent radii and 0.7 Å of both atoms' shortest: As–Rh 24.2 per nm² at 2.37–3.01 Å", "structure": {"cell_A": [[3.86, 0.0, 0.0], [0.0, 19.298, 0.0], [0.0, 0.0, 38.4]], "symbols": "Nb Rh Rh Rh Nb Rh Rh Rh Nb Rh Rh Rh Nb Rh Rh Rh Nb Rh Rh Rh Nb Rh Rh Rh Nb Rh Rh Rh Nb Rh Rh Rh Nb Rh Rh Rh Nb Rh Rh Rh Nb Rh Rh Rh Nb Rh Rh Rh Nb Rh Rh Rh Nb Rh Rh Rh Nb Rh Rh Rh As As As As As As As As As As As As As As As As As As As As As As As As As As As As As As As As As As As As As As As As As As As As As As As As", "substrate_atoms": 60, "positions_from_the_learned_potential_A": [[0.0, 19.3, 7.56], [1.93, 1.93, 7.51], [3.86, 1.93, 9.37], [1.93, 19.3, 9.37], [3.86, 0.0, 11.36], [1.93, 1.93, 11.32], [3.85, 1.93, 13.22], [1.92, 0.0, 13.22], [3.85, 19.29, 15.2], [1.91, 1.92, 15.13], [3.81, 1.91, 16.99], [1.87, 19.28, 17.14], [0.0, 3.86, 7.56], [1.93, 5.79, 7.51], [3.86, 5.79, 9.37], [1.93, 3.86, 9.37], [3.86, 3.86, 11.36], [1.93, 5.79, 11.32], [0.0, 5.79, 13.23], [1.93, 3.86, 13.23], [3.84, 3.87, 15.21], [1.93, 5.78, 15.17], [0.01, 5.78, 17.07], [1.94, 3.86, 17.09], [0.0, 7.72, 7.56], [1.93, 9.65, 7.51], [3.86, 9.65, 9.37], [1.93, 7.72, 9.37], [3.86, 7.72, 11.36], [1.93, 9.65, 11.32], [0.01, 9.66, 13.23], [1.93, 7.72, 13.21], [0.01, 7.71, 15.18], [1.94, 9.65, 15.15], [0.04, 9.66, 17.0], [1.92, 7.74, 16.98], [0.0, 11.58, 7.56], [1.93, 13.51, 7.51], [3.86, 13.51, 9.37], [1.93, 11.58, 9.37], [3.86, 11.58, 11.36], [1.93, 13.51, 11.32], [0.0, 13.51, 13.23], [1.94, 11.58, 13.23], [3.86, 11.59, 15.25], [1.93, 13.5, 15.17], [0.0, 13.52, 17.11], [1.97, 11.56, 17.11], [0.0, 15.44, 7.56], [1.93, 17.37, 7.51], [3.86, 17.37, 9.37], [1.93, 15.44, 9.37], [3.86, 15.44, 11.36], [1.93, 17.37, 11.32], [3.86, 17.36, 13.22], [1.93, 15.43, 13.23], [3.85, 15.43, 15.21], [1.92, 17.38, 15.15], [0.0, 17.38, 17.06], [1.93, 15.45, 17.05], [3.27, 14.76, 30.89], [1.34, 13.71, 29.6], [3.27, 12.68, 27.33], [3.27, 14.84, 26.06], [1.34, 13.76, 23.8], [3.26, 12.7, 22.53], [3.25, 14.78, 20.54], [1.9, 13.56, 18.68], [1.34, 11.54, 30.89], [3.27, 10.49, 29.6], [1.34, 9.46, 27.33], [1.34, 11.62, 26.06], [3.27, 10.54, 23.8], [1.33, 9.52, 22.5], [1.3, 11.63, 20.38], [3.24, 10.5, 19.16], [3.27, 8.33, 30.89], [1.34, 7.27, 29.6], [3.27, 6.24, 27.33], [3.27, 8.41, 26.06], [1.34, 7.33, 23.8], [3.23, 6.28, 22.54], [3.25, 8.43, 20.56], [1.31, 7.42, 19.24], [1.34, 5.11, 30.89], [3.27, 4.06, 29.6], [1.34, 3.03, 27.33], [1.34, 5.19, 26.06], [3.27, 4.11, 23.8], [1.37, 3.05, 22.51], [1.43, 5.37, 20.61], [3.31, 4.55, 19.16], [3.27, 1.89, 30.89], [1.34, 0.84, 29.6], [3.27, 19.11, 27.33], [3.27, 1.98, 26.06], [1.34, 0.89, 23.8], [3.25, 19.11, 22.54], [3.62, 2.27, 20.23], [1.79, 1.91, 18.58], [1.34, 17.98, 30.89], [3.27, 16.92, 29.6], [1.34, 15.89, 27.33], [1.34, 18.06, 26.06], [3.27, 16.97, 23.8], [1.47, 15.84, 22.41], [0.91, 18.3, 19.22], [2.67, 16.66, 19.05]], "relaxed_positions_A": [[0.0, 19.3, 7.56], [1.93, 1.93, 7.51], [3.86, 1.93, 9.37], [1.93, 19.3, 9.37], [3.86, 0.0, 11.36], [1.93, 1.93, 11.32], [3.85, 1.93, 13.23], [1.93, -0.0, 13.23], [3.85, 19.28, 15.23], [1.92, 1.92, 15.14], [3.82, 1.92, 17.01], [1.88, 19.28, 17.13], [0.0, 3.86, 7.56], [1.93, 5.79, 7.51], [3.86, 5.79, 9.37], [1.93, 3.86, 9.37], [3.86, 3.86, 11.36], [1.93, 5.79, 11.32], [-0.0, 5.79, 13.23], [1.93, 3.86, 13.23], [3.85, 3.88, 15.23], [1.93, 5.77, 15.18], [-0.0, 5.79, 17.07], [1.95, 3.86, 17.09], [0.0, 7.72, 7.56], [1.93, 9.65, 7.51], [3.86, 9.65, 9.37], [1.93, 7.72, 9.37], [3.86, 7.72, 11.36], [1.93, 9.65, 11.32], [0.0, 9.65, 13.23], [1.94, 7.72, 13.22], [0.0, 7.7, 15.21], [1.93, 9.64, 15.15], [0.05, 9.67, 16.99], [1.92, 7.74, 17.0], [0.0, 11.58, 7.56], [1.93, 13.51, 7.51], [3.86, 13.51, 9.37], [1.93, 11.58, 9.37], [3.86, 11.58, 11.36], [1.93, 13.51, 11.32], [0.01, 13.51, 13.24], [1.94, 11.58, 13.23], [3.86, 11.58, 15.24], [1.95, 13.51, 15.17], [0.03, 13.52, 17.09], [1.99, 11.56, 17.1], [0.0, 15.44, 7.56], [1.93, 17.37, 7.51], [3.86, 17.37, 9.37], [1.93, 15.44, 9.37], [3.86, 15.44, 11.36], [1.93, 17.37, 11.32], [3.86, 17.36, 13.23], [1.94, 15.44, 13.24], [3.87, 15.44, 15.22], [1.93, 17.39, 15.16], [0.02, 17.37, 17.11], [1.96, 15.45, 17.05], [3.23, 14.79, 31.02], [1.3, 13.74, 29.73], [3.23, 12.71, 27.46], [3.23, 14.87, 26.19], [1.3, 13.79, 23.93], [3.22, 12.72, 22.65], [3.11, 14.82, 20.6], [1.94, 13.56, 18.63], [1.3, 11.57, 31.02], [3.23, 10.52, 29.73], [1.3, 9.49, 27.46], [1.3, 11.65, 26.19], [3.23, 10.57, 23.93], [1.3, 9.53, 22.64], [1.28, 11.66, 20.34], [3.23, 10.48, 19.16], [3.23, 8.36, 31.02], [1.3, 7.3, 29.73], [3.23, 6.27, 27.46], [3.23, 8.44, 26.19], [1.3, 7.36, 23.93], [3.2, 6.3, 22.65], [3.21, 8.44, 20.55], [1.29, 7.39, 19.26], [1.3, 5.14, 31.02], [3.23, 4.09, 29.73], [1.3, 3.06, 27.46], [1.3, 5.22, 26.19], [3.23, 4.14, 23.93], [1.28, 3.08, 22.64], [1.46, 5.36, 20.64], [3.33, 4.52, 19.18], [3.23, 1.92, 31.02], [1.3, 0.87, 29.73], [3.23, 19.14, 27.46], [3.23, 2.01, 26.19], [1.3, 0.92, 23.93], [3.21, 19.14, 22.66], [3.66, 2.25, 20.23], [1.83, 1.91, 18.54], [1.3, 18.01, 31.02], [3.23, 16.95, 29.73], [1.3, 15.92, 27.46], [1.3, 18.09, 26.19], [3.23, 17.0, 23.93], [1.43, 15.86, 22.5], [0.89, 18.37, 19.26], [2.58, 16.68, 19.05]], "largest_force_eV_per_A": 0.018}, "notes_on_the_results": {"warnings": ["As has few states at its Fermi level, which its faces, strain or doping can therefore move, and it's calculated without spin–orbit coupling.", "The joined cell has rearranged, moving an atom of As in As by 1.3 Å, and another search could end elsewhere."]}, "run_times": ["structure search with the learned potential PET-MAD and D3 (108 atoms): 166 s on 16 vCPUs (Intel Xeon).", "r²SCAN+rVV10 relaxation of a slab in our DFT code, 5 runs (48 to 108 atoms): 43 to 381 s each on 16 vCPUs (AMD EPYC, Intel Xeon).", "r²SCAN+rVV10 single point of a slab in our DFT code, 4 runs (60 to 108 atoms): 64 to 361 s each on 60 vCPUs (AMD EPYC, Intel Xeon).", "r²SCAN+rVV10 single point of a slab in our DFT code (48 atoms): 254 s on 16 vCPUs (Intel Xeon)."]}